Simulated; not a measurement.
{"material": "amorphous W₇₆Zr₂₄", "nominal_atomic_percent": {"W": 76.0, "Zr": 24.0}, "how_its_cells_were_made": "The learned potential PET-MAD-S 1.6 cooled 6 melts of about 100 atoms (starting temperature 2800 to 3300 K) at 24 to 230 K/ps, with its pressure corrected to DFT's, to 45% of their starting temperature, and then to 300 K in a few ps. VASP, in r²SCAN at one k-point, without spin, then relaxed each glass's atoms and volume at 0 K. So fast a quench leaves more disorder than a real glass has, and the composition may really crystallise or unmix.", "cells": 6, "density": {"method": "The volume that VASP's r²SCAN gave after the learned potential's quench.", "known_error": "Against 31 measured amorphous metals it was 3% high on average, and its root-mean-square error in a change was 9%.", "g_per_cm3": 14.9}, "resistivity": {"method": "Calculated by the Kubo–Greenwood formula, in r²SCAN without spin, by our plane-wave PAW DFT code, at 500 eV on a shifted 3×3×3 mesh. The formula's delta function is broadened to a half-width of 0.1 eV at 1/e of its height. The cells' conductivities are averaged over the axes and then over the cells. The structure is VASP's relaxed one, with no thermal motion, so the temperature enters only by the Fermi function. Spin–orbit coupling, localisation beyond the cell, and a real sample's impurities, voids and surfaces are left out.", "known_error": "It narrowly missed our bar on 93 measured amorphous metals with under 40% of Mn, Fe and Co. It was about 10% low on average, and the root-mean-square error of the logarithm was 26% (32% among films), against 53% for one constant. By a split made afterwards, the 71 that are based on transition metals give 21% against 28%, with 83% of clearly different pairs in the right order, where our bar is 85%. All ten that measure over 300 µΩ cm came out at 0.4 to 0.7 of that. Only one of the 93 held nitrogen, and none was a boride or phosphide of an early transition metal.", "numerical_tests": "In tests on other cells, a 4×4×4 mesh moved seven resistivities by −2 to +7%. In PBEsol, 200 atoms moved three glasses' by about 1%, and raised a better conductor's by 19%. Our own sum on VASP's matrix elements agreed within 3% in three cells, in r²SCAN and PBEsol.", "cautions": ["Some of these results are doubtful; see the notes after them."], "at_300_k_microohm_cm": 148.0, "its_standard_error_over_the_cells": 1.0, "by_cell_microohm_cm": {"1": 147.0, "2": 153.0, "3": 144.0, "4": 148.0, "5": 147.0, "6": 148.0}, "at_other_broadenings_microohm_cm": {"0.05 eV": 151.0, "0.2 eV": 145.0, "0.4 eV": 139.0}, "notes_on_the_results": {"cautions": ["In cells 5 and 6, Bragg reflections are stronger than in most of our glasses, and such partial order can lower the resistivity.", "In cells 1, 2, 5 and 6, the program found no broadening at which the conductivity is level at 300 K.", "Among the checked alloys that were calculated at 100 to 200 µΩ cm, one constant did as well as this method (22%), so a small difference from another such alloy may not be real."]}}, "thermal_conductivity": {"method": "The electrons' part is from the same Kubo–Greenwood sums, in r²SCAN without spin, by our plane-wave PAW DFT code. The vibrations' part is by the harmonic theory of Allen and Feldman, in r²SCAN without spin, by our plane-wave PAW DFT code. That relaxed the atoms of cells 1 and 2 again, and found the force constants by perturbation theory, at 500 eV and Γ with the levels smeared by 0.2 eV. They were interpolated to 4×4×4 wavevectors, and the theory's delta function was given a standard deviation of 0.44 to 0.45 meV. The structure is frozen at every temperature. Anharmonicity and the long free paths of sound waves are left out.", "known_error": "It failed our check on 17 totals from laboratories, with a root-mean-square error of the logarithm of 44%, against 42% for a guess from one resistivity for all. Without one paper's three Fe–Sn films, whose values are indirect, those are 27 and 39%. By a split made afterwards, the seven non-magnetic ones, all bulk glasses of Zr or Pd, give 9 and 15%, but are too few to judge by. The electrons' part has the resistivity's error. In five non-magnetic glasses the vibrations' part was 0.4 to 0.8 of what the measured total leaves after the Wiedemann–Franz law. Only room temperature was compared.", "total_at_300_k_w_per_m_k": 5.55, "electrons_part_at_300_k_w_per_m_k": 4.99, "their_lorenz_number_v2_per_k2": 2.46e-08, "vibrations_part_at_300_k_w_per_m_k": 0.56, "total_by_temperature_w_per_m_k": {"100 K": 2.11, "150 K": 2.99, "200 K": 3.85, "250 K": 4.7, "300 K": 5.55, "400 K": 7.27, "500 K": 9.01, "600 K": 10.8}}, "thermopower": {"method": "The same Kubo–Greenwood sums, in r²SCAN without spin, by our plane-wave PAW DFT code.", "known_error": "It isn't converged in the mesh or the broadening, and halving or doubling that flipped its sign in about a third of 270 alloys. In three papers' nine glasses, eight of them based on Ca or Ga, its sign was right, and its root-mean-square error was 4 µV/K, against 6 for guessing zero. It didn't follow their changes with composition.", "at_300_k_microvolt_per_k": 1.0, "its_standard_error_over_the_cells": 0.9, "at_other_broadenings_microvolt_per_k": {"0.05 eV": 0.4, "0.2 eV": 1.6}}, "density_of_states": {"method": "Our sums over the same levels, in r²SCAN without spin, by our plane-wave PAW DFT code, each broadened by exp(−x²/s²) with s = 0.15 eV, and counting both spins.", "known_error": "It wasn't checked against measurements. A measured Sommerfeld coefficient is larger than the bare one, by the electrons' coupling to vibrations and spins.", "at_the_fermi_level_per_ev_and_atom": 0.77, "bare_sommerfeld_coefficient_mj_per_k2_and_mole_of_atoms": 1.8, "by_depth_below_the_fermi_level_per_ev_and_atom": {"0.5 eV": 0.91, "1 eV": 1.02, "1.5 eV": 1.16, "2 eV": 1.26, "2.5 eV": 1.29, "3 eV": 1.08, "3.5 eV": 0.79, "4 eV": 0.76, "4.5 eV": 0.71, "5 eV": 0.68, "5.5 eV": 0.38, "6 eV": 0.2, "6.5 eV": 0.14, "7 eV": 0.1, "7.5 eV": 0.09, "8 eV": 0.05}}, "thermodynamics": {"method": "Our harmonic sums over the modes of cells 1 and 2, in r²SCAN without spin, by our plane-wave PAW DFT code, at constant volume and with no part for electrons or spins.", "known_error": "They weren't checked against measurements. They leave out anharmonicity, expansion, the glass transition and the configurational entropy.", "heat_capacity_j_per_g_k": {"100 K": 0.111, "150 K": 0.132, "200 K": 0.141, "250 K": 0.146, "300 K": 0.148, "400 K": 0.151, "500 K": 0.152, "600 K": 0.153}, "vibrational_entropy_at_300_k_j_per_k_and_mole_of_atoms": 38.1, "zero_point_energy_mev_per_atom": 25.5}, "notes_on_the_results": {"remarks": ["2 of the 6 melts showed Bragg peaks at first, and ended amorphous only when cooled again, faster."]}, "run_times": ["r²SCAN ground state and Kubo–Greenwood sums in our DFT code, 6 runs (100 atoms): 342 to 393 s each on 16 vCPUs (AMD EPYC).", "r²SCAN relaxation, perturbation theory and Allen–Feldman sums in our DFT code, 2 runs (100 atoms): 879 to 952 s each on 16 vCPUs (AMD EPYC)."]}